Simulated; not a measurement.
{"formula": "CrFe2Ni", "space_group": "I-4m2", "property": "plasma frequency and Fermi velocity", "method": {"name": "r²SCAN", "program": "The DFT code and BoltzTraP2 26.3.1", "known_error": "In our tests on 28 metals, its plasma frequencies missed the measured ones by 13% in the median and were mostly too high, most of all in the magnets Fe and FeSn, at 1.7 and 2.6 times the measured."}, "notes": ["BoltzTraP2 interpolated the bands from 380 irreducible k-points. The sums over the Fermi surface are at 300 K, without spin–orbit coupling. The plasma frequency is Drude's, unscreened. All electrons are taken to have one mean free path λ, which isn't calculated. Correlations that make electrons heavier are left out.", "These are the figures of the magnetic order that is given, and can change much with that order.", "The remaining notes are on the crystal's structure and ground state.", "r²SCAN puts the magnetic metals Cr, Fe and Co too low in energy beside many of their compounds, so one that has been made can seem unstable, most of all where that element is among its competing phases.", "r²SCAN can give a metal moments that are too large, or that the real one lacks, and can choose the wrong order."], "caution": "The crystal's structure or ground state is in some doubt; see the notes after the results.", "structure": {"cell": {"a": 3.555, "c": 7.41}, "sites": [["Cr", "2a", 0, 0, 0], ["Fe", "2b", 0, 0, 0.5], ["Fe", "2c", 0, 0.5, 0.25], ["Ni", "2d", 0, 0.5, 0.75]], "relaxed_in": "r²SCAN", "starting_structure": "a calculated one from the Alexandria database"}, "values": {"plasma_frequency_eV": 4.13, "rms_fermi_velocity_1e5_m_per_s": 3.48, "resistivity_times_mean_free_path_1e-16_ohm_m2": 12.0, "lowest_plasma_frequency_eV": 4.05, "highest_plasma_frequency_eV": 4.16, "resistivity_times_mean_free_path_along_best_axis_1e-16_ohm_m2": 11.9, "resistivity_times_mean_free_path_along_worst_axis_1e-16_ohm_m2": 12.3, "spin_polarisation_of_current_percent": 22}, "ground_state": {"method": "r²SCAN", "program": "dft", "energy_above_hull_meV_per_atom": 141, "magnetic_order": "ferrimagnetic"}, "notes_on_the_results": {"notes": ["The plasma frequency is 4.16 eV in the ab plane and 4.05 along c, with a root mean square of 4.13.", "The resistivity times λ is 11.9 × 10⁻¹⁶ Ω m² in the ab plane and 12.3 along c, with a harmonic mean of 12.0.", "The mean plasma frequency is 3.22 eV for the majority spin and 2.58 eV for the minority spin, which add in squares. In these sums the two spins have 0.17 and 0.46 states per eV and atom, with root-mean-square velocities of 5.22 and 2.54 × 10⁵ m/s. With one relaxation time, the current's spin polarisation is 22%, in favour of the majority spin.", "The remaining notes are on the crystal's structure and ground state.", "Another structure of this formula, one from Alexandria in space group I4/mmm, lies 51 meV per atom below the crystal."]}, "run_times": {"this_property": ["r²SCAN single point with band energies (4 atoms, 4,500 k-points, bands at 153 k-points, spin-polarised): 39 s on 4 vCPUs (AMD EPYC).", "r²SCAN single point with band energies, 2 runs (4 atoms, 4,500 k-points, spin-polarised): 12 s (bands at 380 k-points) and 17 s (bands at 320 k-points) on 16 vCPUs (AMD EPYC).", "BoltzTraP2, band interpolation and Boltzmann transport, 2 runs (4 atoms, 9 bands): 17 s (153 irreducible k-points) and 18 s (380 irreducible k-points) on 4 vCPUs (AMD EPYC).", "Together these used 13 vCPU-minutes."]}}